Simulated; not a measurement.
{"series": "Core levels after a step on several surfaces: SiMe₃Cl binds at X–H and loses Cl as HCl", "what_changes": "the surface", "about": "These values are gathered from the members' own records, and the series may have further members that aren't given here. A pair of members is compared in the methods that have both. The methods disagree on it if two put it in opposite orders, each by more than any stated margin, and it's otherwise too close to tell if one is within that margin. Signs are counted likewise. A percentage is null where the mean size is within the margin. Agreement between methods doesn't show that they're right.", "quantities": [{"quantity": "Si 2p3/2 binding energy from the clean face's vacuum level, in eV", "methods_and_checks": ["Plane-wave PAW DFT in VASP 6.6.1, as the difference of total energies with and without a core hole, corrected on a surface for the hole's periodic images. Each functional takes the same structure, which r²SCAN+rVV10 in our DFT code relaxed, mostly from a learned potential's proposal. Each element's binding energies are tied to one measured line, so the functionals' agreement on their size shows little, and it's their changes between members that test them. The runs have a frozen core, and on our test molecules r²SCAN's 2p shifts of Al, Si, P and S were on average 6 to 7% larger than all-electron PySCF's, by up to 0.6 eV, and some metals' were off by as large a share or more. A small shift whose initial- and final-state parts nearly cancel can be off by a larger one. A member with unlike atoms of an element gives the sort that its note names. Unless the quantity names an element, that atom can be of another element from one member to the next, as the one that binds comes first. Outside metals each face has its own zero, its vacuum level, so a change of binding energy between faces includes that of their potentials, and spectra wouldn't show it as it stands. Members can differ in their site and coverage, and their own records have the known errors."], "members": [{"member": "amorphous SiO₂ with 4.1 OH per nm²", "note": "2p3/2 of Si in C3H9Si, bonded to 3 C, and to O of the surface; its sort is unchecked against measurements", "r²SCAN": 106.6, "HSE06": 106.62, "PBEsol": 106.53}, {"member": "hydroxylated monoclinic HfO₂(-111), with 2.3 terminal OH and 2.3 bridging OH per nm²", "note": "2p3/2 of Si in C3H9Si, bonded to 3 C, and to O of the surface; its sort is unchecked against measurements", "r²SCAN": 105.39, "HSE06": 105.41, "PBEsol": 105.34}, {"member": "hydroxylated α-Al₂O₃(0001), with 15.3 bridging OH per nm²", "note": "2p3/2 of Si in C3H9Si, bonded to 3 C, and to O of the surface; its sort is unchecked against measurements", "r²SCAN": 104.92, "HSE06": 104.93, "PBEsol": 104.89}, {"member": "α-cristobalite SiO₂(101) with 4.9 single silanols per nm²", "note": "2p3/2 of Si in C3H9Si, bonded to 3 C, and to O of the surface; its sort is unchecked against measurements", "r²SCAN": 106.42, "HSE06": 106.45, "PBEsol": 106.36}, {"member": "β-Si₃N₄(0001) with 6.0 NH₂ and 6.0 NH per nm²", "note": "2p3/2 of Si in C3H9Si, bonded to 3 C, and to N of the surface; its sort is unchecked against measurements", "r²SCAN": 104.6, "HSE06": 104.61, "PBEsol": 104.57}], "agreement": {"margin": 0.1, "all methods": {"on_each_member's_sign": {"agree": 5, "disagree": 0}, "on_each_pair's_order": {"agree": 10, "disagree": 0}}, "HSE06 against r²SCAN": {"on_each_member's_sign": {"agree": 5, "disagree": 0}, "on_each_pair's_order": {"agree": 10, "disagree": 0}, "mean_difference": 0.018, "mean_absolute_difference_as_percent_of_the_mean_size": 0.0, "mean_absolute_difference_in_changes_between_members_as_percent_of_their_mean_size": 0.9}, "PBEsol against r²SCAN": {"on_each_member's_sign": {"agree": 5, "disagree": 0}, "on_each_pair's_order": {"agree": 10, "disagree": 0}, "mean_difference": -0.048, "mean_absolute_difference_as_percent_of_the_mean_size": 0.0, "mean_absolute_difference_in_changes_between_members_as_percent_of_their_mean_size": 2.0}}}, {"quantity": "C 1s binding energy from the clean face's vacuum level, in eV", "methods_and_checks": ["Plane-wave PAW DFT in VASP 6.6.1, as the difference of total energies with and without a core hole, corrected on a surface for the hole's periodic images. Each functional takes the same structure, which r²SCAN+rVV10 in our DFT code relaxed, mostly from a learned potential's proposal. Each element's binding energies are tied to one measured line, so the functionals' agreement on their size shows little, and it's their changes between members that test them. The runs have a frozen core, and on our test molecules r²SCAN's 2p shifts of Al, Si, P and S were on average 6 to 7% larger than all-electron PySCF's, by up to 0.6 eV, and some metals' were off by as large a share or more. A small shift whose initial- and final-state parts nearly cancel can be off by a larger one. A member with unlike atoms of an element gives the sort that its note names. Unless the quantity names an element, that atom can be of another element from one member to the next, as the one that binds comes first. Outside metals each face has its own zero, its vacuum level, so a change of binding energy between faces includes that of their potentials, and spectra wouldn't show it as it stands. Members can differ in their site and coverage, and their own records have the known errors."], "members": [{"member": "amorphous SiO₂ with 4.1 OH per nm²", "note": "1s of C in C3H9Si, bonded to 3 H and Si; its sort is unchecked against measurements", "r²SCAN": 289.76, "HSE06": 289.79, "PBEsol": 289.78}, {"member": "hydroxylated monoclinic HfO₂(-111), with 2.3 terminal OH and 2.3 bridging OH per nm²", "note": "1s of C in C3H9Si, bonded to 3 H and Si; its sort is unchecked against measurements", "r²SCAN": 289.09, "HSE06": 289.12, "PBEsol": 289.11}, {"member": "hydroxylated α-Al₂O₃(0001), with 15.3 bridging OH per nm²", "note": "1s of C in C3H9Si, bonded to 3 H and Si; its sort is unchecked against measurements", "r²SCAN": 288.36, "HSE06": 288.37, "PBEsol": 288.4}, {"member": "α-cristobalite SiO₂(101) with 4.9 single silanols per nm²", "note": "1s of C in C3H9Si, bonded to 3 H and Si; its sort is unchecked against measurements", "r²SCAN": 289.59, "HSE06": 289.61, "PBEsol": 289.6}, {"member": "β-Si₃N₄(0001) with 6.0 NH₂ and 6.0 NH per nm²", "note": "1s of C in C3H9Si, bonded to 3 H and Si; its sort is unchecked against measurements", "r²SCAN": 288.44, "HSE06": 288.46, "PBEsol": 288.47}], "agreement": {"margin": 0.1, "all methods": {"on_each_member's_sign": {"agree": 5, "disagree": 0}, "on_each_pair's_order": {"agree": 9, "disagree": 0, "too_close_to_tell": 1}}, "HSE06 against r²SCAN": {"on_each_member's_sign": {"agree": 5, "disagree": 0}, "on_each_pair's_order": {"agree": 9, "disagree": 0, "too_close_to_tell": 1}, "mean_difference": 0.022, "mean_absolute_difference_as_percent_of_the_mean_size": 0.0, "mean_absolute_difference_in_changes_between_members_as_percent_of_their_mean_size": 1.3}, "PBEsol against r²SCAN": {"on_each_member's_sign": {"agree": 5, "disagree": 0}, "on_each_pair's_order": {"agree": 9, "disagree": 0, "too_close_to_tell": 1}, "mean_difference": 0.024, "mean_absolute_difference_as_percent_of_the_mean_size": 0.0, "mean_absolute_difference_in_changes_between_members_as_percent_of_their_mean_size": 1.8}}}, {"quantity": "shift from the substrate's own line, of a surface atom that the species has changed, in eV", "methods_and_checks": ["Plane-wave PAW DFT in VASP 6.6.1, as the difference of total energies with and without a core hole, corrected on a surface for the hole's periodic images. Each functional takes the same structure, which r²SCAN+rVV10 in our DFT code relaxed, mostly from a learned potential's proposal. Each element's binding energies are tied to one measured line, so the functionals' agreement on their size shows little, and it's their changes between members that test them. The runs have a frozen core, and on our test molecules r²SCAN's 2p shifts of Al, Si, P and S were on average 6 to 7% larger than all-electron PySCF's, by up to 0.6 eV, and some metals' were off by as large a share or more. A small shift whose initial- and final-state parts nearly cancel can be off by a larger one. A member with unlike atoms of an element gives the sort that its note names. Unless the quantity names an element, that atom can be of another element from one member to the next, as the one that binds comes first. Outside metals each face has its own zero, its vacuum level, so a change of binding energy between faces includes that of their potentials, and spectra wouldn't show it as it stands. Members can differ in their site and coverage, and their own records have the known errors."], "members": [{"member": "amorphous SiO₂ with 4.1 OH per nm²", "note": "1s of surface O bonded to Si, and to Si of the species; its sort is unchecked against measurements", "r²SCAN": -0.61, "HSE06": -0.62, "PBEsol": -0.58}, {"member": "hydroxylated monoclinic HfO₂(-111), with 2.3 terminal OH and 2.3 bridging OH per nm²", "note": "1s of surface O bonded to Hf, and to Si of the species; its sort is unchecked against measurements", "r²SCAN": -0.02, "HSE06": -0.06, "PBEsol": -0.06}, {"member": "hydroxylated α-Al₂O₃(0001), with 15.3 bridging OH per nm²", "note": "1s of surface O bonded to 2 Al, and to Si of the species; its sort is unchecked against measurements", "r²SCAN": 0.68, "HSE06": 0.67, "PBEsol": 0.64}, {"member": "α-cristobalite SiO₂(101) with 4.9 single silanols per nm²", "note": "1s of surface O bonded to Si, and to Si of the species; its sort is unchecked against measurements", "r²SCAN": -0.56, "HSE06": -0.59, "PBEsol": -0.54}, {"member": "β-Si₃N₄(0001) with 6.0 NH₂ and 6.0 NH per nm²", "note": "1s of surface N bonded to H and Si, and to Si of the species; its sort is unchecked against measurements", "r²SCAN": 0.63, "HSE06": 0.62, "PBEsol": 0.58}], "agreement": {"margin": 0.1, "all methods": {"on_each_member's_sign": {"agree": 4, "disagree": 0, "too_close_to_tell": 1}, "on_each_pair's_order": {"agree": 8, "disagree": 0, "too_close_to_tell": 2}}, "HSE06 against r²SCAN": {"on_each_member's_sign": {"agree": 4, "disagree": 0, "too_close_to_tell": 1}, "on_each_pair's_order": {"agree": 8, "disagree": 0, "too_close_to_tell": 2}, "mean_difference": -0.02, "mean_absolute_difference_as_percent_of_the_mean_size": 4.0, "mean_absolute_difference_in_changes_between_members_as_percent_of_their_mean_size": 2.1}, "PBEsol against r²SCAN": {"on_each_member's_sign": {"agree": 4, "disagree": 0, "too_close_to_tell": 1}, "on_each_pair's_order": {"agree": 8, "disagree": 0, "too_close_to_tell": 2}, "mean_difference": -0.016, "mean_absolute_difference_as_percent_of_the_mean_size": 7.2, "mean_absolute_difference_in_changes_between_members_as_percent_of_their_mean_size": 5.8}}}]}